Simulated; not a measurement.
{"formula": "MgHg2CdTe4", "space_group": "I-42m", "property": "point defect", "of": {"defect": "Li on Mg's site"}, "method": {"name": "r²SCAN+rVV10 supercell at one k-point, searched from several starting structures in PBEsol, corrected for its size, and set against HSE06's band edges", "program": "VASP 6.6.1, with our DFT code for the band edges and the permittivity, and pydefect 0.10.1 for the correction", "known_error": "Twenty-four acceptors' levels were 0.26 eV from measured ones on average, and mostly too deep; formation energies were 0.5 eV off for Schottky and Frenkel pairs, nearly all in halides, and a like calculation of neutral oxygen vacancies was 0.8 eV off."}, "notes": ["Charges from +1 to −1 were calculated, in a supercell of 48 atoms whose images lie 12.2 Å apart. There, at one mean-value k-point, away from Γ, VASP relaxed ten defect structures with PBEsol, and then, with r²SCAN+rVV10, the best at each charge that the defect held. A relaxation stops, often at its first step in the second functional, once it is predicted to gain under 4 meV more in the first or 8 meV in the second, and that gain is counted. One that runs out of steps may have up to 50 meV left. The size correction (after Kumagai and Oba) uses a static permittivity of 13.0 to 15.5 by axis.", "Only the nearest neighbours are listed, so longer bonds may be left out.", "The remaining notes are on the crystal's structure and ground state.", "The ground state's two gaps alone don't show whether spin–orbit coupling has inverted the bands.", "Without spin–orbit coupling, a narrow gap in r²SCAN+rVV10 of a compound of Sb, Te, Hg or Tl can be too wide as well as too narrow.", "With spin–orbit coupling a gap in r²SCAN+rVV10 is usually too narrow, unless the bands are inverted, so it needn't be nearer the real one than the gap without."], "structure": {"cell": {"a": 6.513, "c": 12.954}, "sites": [["Mg", "2a", 0, 0, 0], ["Hg", "4d", 0, 0.5, 0.25], ["Cd", "2b", 0, 0, 0.5], ["Te", "8i", 0.2475, 0.2475, 0.1231]], "relaxed_in": "r²SCAN+rVV10", "starting_structure": "a calculated one from the Alexandria database"}, "values": {"host_band_gap_eV": 1.11, "stable_charges": [0, -1], "transition_levels": [{"charges": "0/-1", "above_valence_band_eV": 0.03, "below_conduction_band_eV": 1.08, "kind": "shallow acceptor"}], "formation_energy_with_fermi_level_at_valence_band_top_eV": {"+1": 0.86, "0": 0.82, "-1": 0.85}, "formation_energy_with_fermi_level_in_mid_gap_eV": 0.29, "growth_for_these_energies": {"favours_the_defect": "most", "chemical_potentials_from_elements_at_0_K_eV": {"Li": -1.72, "Mg": -1.97}, "in_equilibrium_with": ["the phases into which the crystal would decompose, in its place", "solid MgTe from the Materials Project", "solid Li₂Te from the Materials Project", "solid MgTe₂ from the Materials Project"]}}, "ground_state": {"method": "r²SCAN+rVV10", "program": "our DFT code", "energy_above_hull_meV_per_atom": 11, "magnetic_order": "none"}, "notes_on_the_results": {"notes": ["Aligned by the mean electrostatic potential, HSE06's valence-band top lies 0.22 eV below r²SCAN+rVV10's, and its conduction-band bottom 0.18 eV above r²SCAN+rVV10's, whose gap is 0.71 eV with the supercell's settings. These values leave out spin–orbit coupling, which narrows the ground state's gap by 0.24 eV. Unless it is said below, a deep level stays put while those edges move, so its depth changes by that edge's shift.", "The level (0/−1) is shallow: no deeper state of its hole was found by a search that began in PBEsol, and a hydrogen-like model with a calculated band mass of 0.44 free-electron masses binds it by roughly 0.028 eV. No positive state was found to be stable in the gap (though the crossing (+1/−1) lies only 0.01 eV inside the valence band).", "At a charge of −1, it has 4 Te at 2.69 Å, where Mg had 4 Te at 2.78 Å.", "At a charge of +1 it or the atoms near it can rearrange, but the best such structure that was found misses being stable by 0.04 eV where it comes nearest: it has 4 Te at 2.58 to 2.74 Å, where Mg had 4 Te at 2.78 Å, and lies 0.5 Å off the site, and 2 Te atoms have moved 0.8 to 0.9 Å off their sites, and two Te have formed a bond of 2.85 Å.", "These energies put the crystal 11 meV per atom above its competing phases of other formulas, which is within the functional's error, so it is taken as level with them, which narrows the chemical potentials' range or fixes them.", "With the Fermi level less than 0.26 eV below the conduction-band bottom its energy is below zero, so it would form until it had pushed the Fermi level back."]}, "run_times": {"this_property": ["Our DFT code, r²SCAN single point, 2 runs (8 atoms): 9 s (32 k-points) and 15 s (147 k-points) on 4 vCPUs (AMD EPYC).", "Our DFT code, r²SCAN single point with band energies, 3 runs (8 atoms, 75 k-points): from 11 s (bands at 3 k-points) to 27 s (bands at 61 k-points) on 4 vCPUs (AMD EPYC), summing to 50 s.", "Our DFT code, HSE06 single point (8 atoms, 75 k-points): 44 s on 16 vCPUs (AMD EPYC).", "Our DFT code, r²SCAN DFPT Γ-point phonons, permittivity and Born charges with their ground state (8 atoms, 147 k-points, further k-points of its own for the field's response): 89 s on 16 vCPUs (AMD EPYC).", "pydefect, finite-size charge corrections, 9 runs: 2 to 3 s each on 4 vCPUs (Intel Xeon), summing to 23 s.", "Its runs, timed or not, include those on the perfect crystal, and any on an element, but not those behind its hull of competing phases."]}}